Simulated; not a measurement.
{"formula": "Zr3CoRh2", "space_group": "Cmmm", "property": "altermagnetism and spin splitting", "method": {"name": "r²SCAN", "program": "dft", "known_error": "Its classing of a given order agreed with a second analysis for all 137 antiferromagnets in our tests, so it is as sure as the calculated order and structure."}, "notes": ["The remaining notes are on the crystal's structure and ground state.", "r²SCAN puts the magnetic metals Cr, Fe and Co too low in energy beside many of their compounds, so one that has been made can seem unstable, most of all where that element is among its competing phases.", "r²SCAN can give a metal moments that are too large, or that the real one lacks, and can choose the wrong order."], "values": {"is_altermagnet": false, "largest_spin_moment_within_a_sphere_μB": 1.67}, "structure": {"cell": {"a": 4.585, "b": 13.793, "c": 6.576}, "sites": [["Zr", "4k", 0, 0, 0.2478], ["Zr", "8n", 0, 0.3315, 0.2451], ["Co", "4i", 0, 0.1678, 0], ["Rh", "2b", 0.5, 0, 0], ["Rh", "2c", 0.5, 0, 0.5], ["Rh", "4j", 0, 0.1652, 0.5]], "relaxed_in": "r²SCAN", "starting_structure": "a calculated one from the Alexandria database"}, "ground_state": {"method": "r²SCAN", "program": "dft", "energy_above_hull_meV_per_atom": 42, "magnetic_order": "antiferromagnetic"}, "notes_on_the_results": {"notes": ["In the calculated order, spins are parallel out to 4.59 Å, and opposed in all of the Co–Co pairs at 4.63 Å and in all at 6.52 Å. The real crystal's pattern can be another.", "It isn't an altermagnet, since a translation takes one spin's atoms to the other's, which makes the two spins' bands the same at every k-point. None of the orders that were searched is one."]}}